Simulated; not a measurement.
{"formula": "Cs3SmEr2Se6", "space_group": "C2/m", "property": "relaxed structure and formation energy", "method": {"name": "r²SCAN+rVV10", "program": "our DFT code"}, "notes": ["A learned potential took the relaxation's first steps, and DFT finished it. No distortion of lower symmetry was looked for, except any that an order of spins or orbitals brings, so the crystal may be unstable against one.", "The hull is built from a list of measured and predicted phases of these elements, in the same method. Most of those were relaxed by a learned potential and then loosely by DFT, which in a few left the potential's cell as it was.", "A label such as Cs1 counts that element's sites, in the structure's order.", "The formation energy is relative to bcc Cs, rhombohedral Sm, hcp Er (taken without spin, though weak 5d moments would lower that metal by about 20 meV per atom in r²SCAN with 4f frozen) and trigonal Se.", "Our list of phases has no other structure of this formula, so none was compared.", "Sm and Er are calculated as trivalent, with their 4f electrons held in the core, so those moments and levels are left out. Their PAW files are pslibrary's, regenerated with an added f projector that was set by agreement with VASP.", "Holding 4f in the core leaves false steps in formation energy from one lanthanide to the next. The energy above the hull mostly cancels these steps. A frozen 4f shell overstates the lanthanides' contraction. In our r²SCAN tests against measured cells, insulators' volumes were typically 2% too large with Pr or Nd and 1 to 2% too small with Dy to Tm, against 0.5% too large with Y, La or Lu. Sm's empty 4f level may really lie below the conduction band, and narrow the gap.", "The gap in r²SCAN+rVV10 is usually too narrow, unless a real 4f level lies inside it."], "structure": {"cell": {"a": 7.288, "b": 12.623, "c": 8.661, "beta": 106.3}, "sites": [["Cs", "2a", 0, 0, 0], ["Cs", "4g", 0, 0.3353, 0], ["Sm", "2d", 0, 0.5, 0.5], ["Er", "4h", 0, 0.1668, 0.5], ["Se", "4i", 0.2213, 0, 0.6861], ["Se", "8j", 0.2327, 0.3296, 0.687]], "relaxed_in": "r²SCAN+rVV10", "before_relaxation": {"source": "a calculated one from the Alexandria database", "space_group": "C2/m", "cell": {"a": 7.403, "b": 12.823, "c": 8.732, "beta": 106.42}, "sites": [["Cs", "2a", 0, 0, 0], ["Cs", "4g", 0, 0.3349, 0], ["Sm", "2d", 0, 0.5, 0.5], ["Er", "4h", 0, 0.1668, 0.5], ["Se", "4i", 0.2213, 0, 0.6851], ["Se", "8j", 0.2321, 0.3298, 0.6858]]}}, "values": {"formation_energy_eV_per_atom": -2.033, "energy_above_hull_meV_per_atom": 2, "band_gap_eV": 2.08, "gap_is_direct": false, "least_direct_gap_eV": 2.51, "density_g_per_cm3": 5.9, "volume_Å3_per_atom": 31.86, "magnetic_order_without_4f_moments": "none", "dimensions_of_bonding": 3, "is_polar": false, "nearest_neighbours_Å": {"Er–Se": 2.86, "Sm–Se": 2.93, "Cs–Se": 3.53}, "neighbours": {"Cs1": "6 Se (2 at 3.53 and 4 at 3.58 Å)", "Cs2": "6 Se (2 at 3.54, 2 at 3.57 and 2 at 3.58 Å)", "Sm": "6 Se at 2.93 Å [SmSe₆ octahedron, angles 85 to 95°]", "Er": "6 Se at 2.86 Å [ErSe₆ octahedron, angles 85 to 93°]", "Se1": "2 Er at 2.86 Å, 1 Sm at 2.93 Å and 3 Cs (1 at 3.53 and 2 at 3.57 Å)", "Se2": "2 Er at 2.86 Å, 1 Sm at 2.93 Å and 3 Cs (1 at 3.54 and 2 at 3.58 Å)"}, "lowest_mixture_of_other_formulas": [{"formula": "CsErSe2", "space_group": "R-3m", "share_of_atoms": 0.667, "formation_energy_eV_per_atom": -2.033, "structure_is_by_analogy": true}, {"formula": "CsSmSe2", "space_group": "R-3m", "share_of_atoms": 0.333, "formation_energy_eV_per_atom": -2.04, "structure_is_by_analogy": true}], "energy_above_that_mixture_meV_per_atom": 2}, "notes_on_the_results": {"notes": ["Through its 6 Se, Sm shares edges with 6 Er. Through its 6 Se, Er shares edges with 3 Sm and 3 Er. That count leaves out Cs.", "No moments survive from a start with parallel spins.", "The band gap is indirect, from Γ to the zone-boundary point k = (0.5, 0.5, −0.5). The least direct gap lies at a point near k = (0.5, 0.39, −0.5). Here k is in the reciprocal axes of the conventional cell."], "on_the_method": {"known_error": "On compounds with a large volume per atom in our tests, it missed measured formation enthalpies by 0.06 eV per atom and volumes by 1.7% on average. Its competing phases and elements may have used any of our builds. Put on one zero, their energies agreed within 0.13 meV per atom in nine of ten, but about one magnetic run in fifty ended in another state."}}, "run_times": {"relaxation_and_ground_state": ["The learned potential PET-OMat, first guess at the structure, which DFT may not use (12 atoms): 12 s on 4 vCPUs (Intel Xeon).", "Our DFT code, r²SCAN+rVV10 single point (12 atoms, 30 k-points, spin-polarised): 26 s on 4 vCPUs (Intel Xeon).", "Our DFT code, r²SCAN+rVV10 single point (12 atoms, 100 k-points): 12 s on 16 vCPUs (Intel Xeon).", "Our DFT code, r²SCAN+rVV10 relaxation (12 atoms, 30 k-points, 5 steps): 12 s on 16 vCPUs (Intel Xeon).", "Our DFT code, r²SCAN+rVV10 single point with band energies, 3 runs (12 atoms, 24 k-points): from 9 s (bands at 36 k-points) to 22 s (bands at 77 k-points) on 16 vCPUs (Intel Xeon), summing to 45 s.", "Together these used 21 vCPU-minutes."]}}